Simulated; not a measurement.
{"formula": "RbAmO2(CO3)", "space_group": "P6_3/mmc", "property": "magnetic ground state among collinear orders", "method": {"name": "r²SCAN", "program": "dft", "known_error": "On compounds of Ce, Yb and the actinides in our tests, it told rightly whether a magnet has a net moment or is an antiferromagnet in 29 of 41, and gave moments to 30 of 43 that have no magnetic order."}, "notes": ["The moments are spins alone, and a site's is that within a sphere whose radius is about 0.4 of its atom's shortest bond.", "A label such as O1 counts that element's sites, in the structure's order.", "The values with spin–orbit coupling rest on a further run, with no atom moved and the spins started along c. All the others leave it out.", "Nearly all the compounds of Am from which the hull is built are copies of like elements' compounds, so a missing competing phase is likelier than usual.", "A partly filled 5f shell has several states in r²SCAN, and a calculation can end in one that is up to 0.1 eV per atom above the lowest, with another gap and another ranking of the magnetic orders. In our tests against measurement, r²SCAN bound trivalent americium too weakly, by about 0.8 eV for each Am atom, and tetravalent by 0.4. So it can make americium divalent where it really isn't.", "The moments on americium are the spins alone, without the orbital moment, which opposes the spin and is usually as large or larger. The real moments on americium, and their order, may be quite different, or they may vanish.", "r²SCAN puts the filled 5f levels of americium too high and the empty ones too low, so the real gap may be much wider than r²SCAN's, as it was by 1.5 to 2 eV in our tests of three dioxides."], "caution": "Some of these results are doubtful; see the notes after them.", "values": {"magnetic_order": "antiferromagnetic", "kind_of_order_is_decided_in_this_method": false, "net_moment_μB_per_formula_unit": 0.0, "site_moments_μB": {"Am": [3.43, -3.43], "O1": [0.2, -0.2]}, "with_spin_orbit": {"sizes_of_spin_moments_μB": {"Am": 3.28, "O": {"from": 0.01, "to": 0.17}}}, "without_it_on_the_same_k_points": {"sizes_of_spin_moments_μB": {"Am": 3.43, "O": {"from": 0.0, "to": 0.2}}}, "list_of_orders": [{"order": "spins opposed in 2/3 of the Am–Am pairs at 5.16 Å and 1/3 at 6.01 Å", "energy_meV_per_magnetic_atom": -6.9}, {"order": "spins opposed in 2/3 of the Am–Am pairs at 5.16 Å and half at 6.01 Å", "energy_meV_per_magnetic_atom": -6.8}, {"order": "spins opposed in 2/3 of the Am–Am pairs at 5.16 Å and 2/3 at 6.01 Å", "energy_meV_per_magnetic_atom": -6.7}, {"order": "parallel spins", "energy_meV_per_magnetic_atom": 0}, {"order": "the ground state's order (spins opposed in none of the Am–Am pairs at 5.16 Å and all at 6.01 Å)", "energy_meV_per_magnetic_atom": 0.1}]}, "structure": {"cell": {"a": 5.148, "c": 10.5}, "sites": [["Rb", "2a", 0, 0, 0], ["Am", "2c", "1/3", "2/3", 0.25], ["C", "2d", "1/3", "2/3", 0.75], ["O", "4f", "1/3", "2/3", 0.0787], ["O", "6h", 0.8108, 0.6216, 0.25]], "relaxed_in": "r²SCAN", "starting_structure": "a measured one from the Crystallography Open Database"}, "ground_state": {"method": "r²SCAN", "program": "dft", "energy_above_hull_meV_per_atom": 10}, "notes_on_the_results": {"notes": ["By their coarse meshes of k-points, the list's energies can be several meV off.", "The magnetic order is undecided, since the lowest states are too close to rank with confidence. One of them has a net moment of 4.0 μB per formula unit, and the values are for another. Spins are parallel out to 5.15 Å, and opposed in all of the Am–Am pairs at 6.03 Å and in all at 7.93 Å. The spins form alternating (001) layers, 5.3 Å apart.", "This is the lowest state found from six collinear starts. The list's distances and energies, per Am, are from rougher runs with fewer k-points, on the structure to which parallel spins first relaxed. With the two compared states relaxed and with the full k-points, this state lies 0.1 meV per Am below parallel spins. The order that is lowest in the list ends 6.7 meV per Am above this one. It seems to lack the change of structure that this one has. So that difference may be no coupling of the spins, and the pattern of the opposed spins is in doubt. The gap depends on the order: in r²SCAN and on the same k-points, another state, with a net moment of 4.0 μB per formula unit, has a gap that is 0.11 eV narrower. The list leaves out further states, from +0.1 up.", "Parallel spins gain 12.4 meV per Am by a distortion that changes the crystal's symmetry, to which an opposed order led, and the comparison allows for that. Much of that gain may come from another filling of the f orbitals, and not from the atoms' moves.", "A distortion to a lower symmetry strains the crystal by up to 0.8% and shifts atoms by up to 0.03 Å, which is averaged out in the structure that is given. Before that averaging, Am has 8 O (2 at 1.80 and 6 at 2.57 to 2.60 Å)."]}}